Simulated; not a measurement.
{"fragment": "Al(dmap)(CH3)2", "formula": "AlC7H18NO", "covered_by": "dmap*, 6 in the cell, or 3.3 a nm²", "abbreviations": {"dmap": "1-dimethylamino-2-propoxide, C5H12NO"}, "face": "θ-CuAl₂(001)", "about": "Part of a network of reactions for the thermal atomic layer deposition of CuAl2 on itself. The slab was cut from the crystal at rev-vdW-DF2's lattice (a = 6.044, c = 4.870 Å), and is 7.1 Å thick, with its lowest 55% of atoms held and Al outermost. In rev-vdW-DF2 it had the lowest surface energy of 29 endings of 9 low-index faces that aren't polar, each in its smallest cell, at chemical potentials midway between those of the film's equilibria with its two neighbouring solids. In rev-vdW-DF2's tests of this slab with Cl, CO and an adatom, a finer k-mesh than the energies' moved an energy of adsorption by up to 0.07 eV (5.8%), a wider cell (where the site was the same) by 0.02 eV (1.8%), and more held layers by 0.10 eV (8.0%), where the percentages are of those energies' mean size. The film is taken to be this form of the crystal, though it may grow in another, or be amorphous.", "method": "Plane-wave PAW DFT in our DFT code. rev-vdW-DF2 made the structures and vibrations, from starts that learned potentials proposed, and r²SCAN+rVV10, optB88-vdW and RPBE are single points on those structures. optB88-vdW is close kin to rev-vdW-DF2, so their agreement shows little. RPBE has no dispersion, so it binds large fragments too weakly, to the slab and to each other. A star marks what is adsorbed. Energies are electronic, with no zero-point energy unless they say so. PET-MAD ran with D3 dispersion. The slab is Al80Cu30, with its lowest 60 atoms held, in a cell of 1.83 nm² by 30 Å, with a dipole correction. Its k-mesh is 2×2 shifted for structures and 3×3 for energies, which are extrapolated from a Gaussian smearing of 0.2 eV. Each energy had a search for lower electronic states. rev-vdW-DF2's also tested for a magnet, and the other methods have spin only where it found one. In a bond or a structure the slab's atoms are marked (s) and the layer's (l), and z is from the slab's highest atom under the layer alone. Atoms count as bonded within 1.22 times the sum of their covalent radii plus 0.1 Å, and hollows of different stacking aren't told apart. Wavenumbers are with the slab held still, so by the reduced mass the stretch of a bond to one of its atoms is too low, by up to about half where that atom is much the lighter. The layer is held still too, so the stretch of a heavy atom's bond to one of its light atoms can be several times too low. The layer's copies are spectators, and whatever the equation names is added to them. Every structure has that same count, which stay whole on the slab but are arranged anew, and its energy is taken against the layer alone, as its own search arranged it, which needn't be the lowest way. What is added can squeeze the spectators into the rest of a small cell, which can cost more than on a wide face at this coverage. Only a metal atom that is added, bare or in a complex, may bond to spectators, and not if one of its ligands is their like. Any other bond to one counts as another species, and so as another step. Whether such a layer would form, or last at a process's temperature, isn't tested here.", "the_layer_alone_in_rev-vdW-DF2": {"copies_by_their_bonds": {"O to 2 Al": 2, "N to 1 Al; O to 1 Al": 2, "O to 1 Al": 1, "N to 1 Al; O to 2 Al": 1}}, "known_errors": ["Against 9 binding energies of H, O and small molecules on Ru, Rh and Ir, derived from measurements, the mean absolute error was 0.33 eV (29% of the mean size) in rev-vdW-DF2, 0.49 (43%) in r²SCAN+rVV10, 0.33 (29%) in optB88-vdW and 0.29 (25%) in RPBE. In rev-vdW-DF2, all of them were too strong. RPBE's error is mostly that of NH₃ and two alkanes, which it binds too weakly or not at all. In rev-vdW-DF2, 7 differences between them of over 0.2 eV (0.61 on average) were 25% off, and 100% had the right sign. So rev-vdW-DF2 missed our pass mark (0.2 eV and 25%, with differences under 50% off and 85% right in sign). Trends between faces are barely tested. No measured case had a halogen, a precursor or a large ligand, or was on Mo or a compound.", "In all 26 whole reactions that were checked against tabulated enthalpies (of metal halides, carbonyls and RuO₄), all four methods put the way from the gaseous precursor to the film too far uphill, by a mean 1.6 to 1.9 eV a molecule (47% to 57% of the mean size). Their spread doesn't show this error, and how it's shared among the steps is unknown.", "That check is of clean faces. Among spectators only two values were checked, water's binding among O on Ru and CO's barrier to burning among O on Rh (with 0.44 of a layer, against the measured 0.5), and the mean absolute error was 0.18 eV (20% of the mean size) in rev-vdW-DF2, 0.33 (37%) in r²SCAN+rVV10, 0.18 (21%) in optB88-vdW and 0.27 (30%) in RPBE. These are too few for a pass.", "A lower arrangement may exist. A fragment that is no step's reactant has seldom had such a start.", "Of 161 random states and tops on covered faces, a search twice as long from another seed found one lower by over 0.1 eV for 29 (18%), by 1.12 eV at most, and only a higher one for 25. It found one for 1 of the 2 that had none.", "In 14 random cases with no spin in the narrower cells, VASP's r²SCAN+rVV10 gave the saddles' heights over their two ends within 0.008 eV of this program's on average (1.0% of their mean size), and 0.04 eV at worst."], "search": "The learned potential PET-MAD relaxed 122 starts, and then 144 changes to the lowest. One more had DFT's state on the clean face, held while the spectators settled. Some were set aside, as one of the slab's atoms left its site (23 starts); two spectators came within bonding distance (21 starts); a spectator broke up (15 starts); it bonded to a spectator (4 starts); it broke up (2 starts). Another learned potential relaxed the lowest again. DFT relaxed 5 of the proposed structures.", "reaction": "Al(dmap)(CH3)2(g) → Al(dmap)(CH3)2*", "its_energy_eV": {"covered": {"rev-vdW-DF2": -0.57, "r²SCAN+rVV10": -0.62, "optB88-vdW": -0.86, "RPBE": 0.45, "range": "1.31 eV, 210% of their mean size (0.29 eV without RPBE)", "signs": "differ, but only by RPBE's"}, "clean": {"rev-vdW-DF2": -1.66, "r²SCAN+rVV10": -1.79, "optB88-vdW": -1.77, "RPBE": -0.19}}, "rise_from_the_clean_face_eV": {"rev-vdW-DF2": 1.08, "r²SCAN+rVV10": 1.16, "optB88-vdW": 0.92, "RPBE": 0.64, "range": "0.52 eV, 55% of their mean size (0.24 eV without RPBE)", "signs": "agree"}, "in_rev-vdW-DF2": {"bonded": "it lies clear of the slab", "bonded_on_the_clean_face": "Al to 3 Al; O to 1 Al; N to 1 Al", "bonds_to_the_slab_Å": "none, and the nearest contact is 5.39 Å", "own_bonds_Å": {"Al1–C2": 1.98, "Al1–C6": 1.97, "C10–C14": 1.53, "Al1–O16": 1.77, "C14–O16": 1.41, "C14–C17": 1.55, "Al1–N20": 2.08, "C17–N20": 1.5, "N20–C21": 1.48, "N20–C25": 1.48}, "bader_charge_e": -0.0, "bader_charges_e": {"Al1": 2.37, "C2": -0.69, "C6": -0.69, "C10": 0.02, "C14": 0.57, "O16": -1.32, "C17": 0.26, "N20": -1.1, "C21": 0.31, "C25": 0.3}, "work_function_eV": {"the_layer_alone": 2.36, "with_it": 1.99}, "wavenumbers_cm-1": "29 35 42 51 53 53 74 100 127 151 161 162 165 178 222 229 246 274 283 301 312 389 415 428 480 536 572 582 628 635 673 683 729 792 837 890 943 969 1007 1056 1066 1083 1114 1165 1172 1184 1187 1225 1252 1310 1328 1346 1354 1392 1399 1406 1407 1412 1416 1428 1432 1435 1445 1448 1457 1464 2851 2912 2917 2920 2923 2943 2948 2969 2975 2980 2991 2991 3005 3015 3020 3022 3063 3077", "to_the_nearest_spectators_Å": ["O16–H(l) 2.30", "H4–H(l) 2.53", "H18–C(l) 2.75"], "structure_Å": "Al1 0.00 0.00 7.04; C2 -1.61 0.69 6.12; H3 -2.15 -0.13 5.61; H4 -1.40 1.45 5.35; H5 -2.34 1.13 6.82; C6 -0.28 -1.26 8.54; H7 0.65 -1.61 9.00; H8 -0.91 -0.83 9.34; H9 -0.82 -2.16 8.18; C10 3.75 0.19 6.37; H11 3.74 -0.13 7.42; H12 4.51 0.98 6.25; H13 4.06 -0.68 5.77; C14 2.38 0.67 5.88; H15 2.51 0.93 4.81; O16 1.41 -0.34 6.02; C17 1.87 1.97 6.54; H18 2.70 2.66 6.81; H19 1.23 2.50 5.82; N20 1.01 1.68 7.73; C21 0.15 2.84 8.04; H22 0.76 3.73 8.29; H23 -0.49 2.60 8.91; H24 -0.49 3.06 7.18; C25 1.82 1.35 8.93; H26 1.15 1.19 9.78; H27 2.52 2.18 9.16; H28 2.39 0.43 8.76; H(l) 1.50 -0.76 3.76; H(l) -3.40 1.52 3.81; C(l) 4.07 5.02 6.54"}, "notes": ["Al(dmap)(CH3)2* is bound differently on the clean face (Al to 3 Al; O to 1 Al; N to 1 Al), so the two faces' values are of unlike states."], "run_times": ["a search for a fragment's layers with the learned potential PET-MAD (300 atoms): 11,188 s on 16 vCPUs (AMD EPYC).", "anneals by molecular dynamics, and relaxations with a learned potential, and not DFT (224 atoms): 118 s on one shared H100.", "relaxations with a learned potential, and not DFT, 2 runs (224 to 252 atoms): 2 to 4 s each on one shared H100.", "rev-vdW-DF2 relaxation of a slab in our DFT code, 9 runs (224 to 252 atoms): 191 to 867 s each on 16 vCPUs (AMD EPYC, Intel Xeon).", "rev-vdW-DF2 single point on a slab in our DFT code, with a search for lower electronic states, 3 runs (224 to 252 atoms): 189 to 237 s each on 32 vCPUs (AMD EPYC).", "a search for a fragment's poses with the learned potential PET-MAD (138 atoms): 1,547 s on 16 vCPUs (AMD EPYC).", "a search for a fragment's poses among spectators with the learned potential PET-MAD (252 atoms): 6,668 s on 16 vCPUs (AMD EPYC).", "a search for spectators' places around a held fragment with the learned potential PET-MAD (252 atoms): 1,429 s on 16 vCPUs (Intel Xeon).", "r²SCAN+rVV10 single point on a slab in our DFT code, with a search for lower electronic states, 2 runs (224 to 252 atoms): 193 to 296 s each on 32 vCPUs (AMD EPYC, Intel Xeon).", "optB88-vdW single point on a slab in our DFT code, with a search for lower electronic states, 2 runs (224 to 252 atoms): 60 to 87 s each on 32 vCPUs (AMD EPYC).", "RPBE single point on a slab in our DFT code, with a search for lower electronic states, 2 runs (224 to 252 atoms): 61 to 77 s each on 32 vCPUs (AMD EPYC).", "rev-vdW-DF2 single point on a slab in our DFT code, with a search for lower electronic states (224 atoms): 86 s on 16 vCPUs (AMD EPYC).", "rev-vdW-DF2 force constants of an adsorbate by finite differences in our DFT code, 5 runs (252 atoms): 1,377 to 2,439 s each on 16 vCPUs (AMD EPYC, Intel Xeon)."]}